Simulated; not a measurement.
{"formula": "YScGe2O7", "space_group": "C2", "property": "refractive index and optical absorption", "method": {"name": "r²SCAN by independent particles, moved to HSE06's gap, without excitons, local fields, phonons or spin–orbit coupling", "program": "dft", "known_error": "In our tests on 54 crystals with direct gaps over 1.2 eV, it missed the refractive index measured below the gap by 3% on average, while Abbe numbers were about a quarter too high, and absorption near the edge was often only half the measured."}, "notes": ["The remaining notes are on the crystal's structure and ground state.", "The gap in r²SCAN is typically 20 to 30% too narrow, by our tests."], "structure": {"cell": {"a": 6.824, "b": 8.824, "c": 4.885, "beta": 101.49}, "sites": [["Y", "2a", 0, 0, 0], ["Sc", "2a", 0, 0.6088, 0], ["Ge", "4c", 0.2279, 0.292, 0.4137], ["O", "2b", 0, 0.2335, 0.5], ["O", "4c", 0.1023, 0.7995, 0.2692], ["O", "4c", 0.214, 0.4584, 0.2174], ["O", "4c", 0.2384, 0.6359, 0.7938]], "relaxed_in": "r²SCAN", "starting_structure": "a calculated one from the Alexandria database"}, "values": {"refractive_index_at_long_wavelengths": 1.8, "electronic_permittivity": 3.25, "refractive_index_at_589_nm": 1.83, "refractive_index_at_589_nm_by_polarisation": {"at 8° from c": 1.8, "along b": 1.83, "nearly perpendicular to the bc plane": 1.84}, "birefringence_at_long_wavelengths": 0.04, "birefringence_at_589_nm": 0.042, "abbe_number": 49, "onset_of_direct_absorption_at_1_per_μm_eV": 6.01, "onset_above_band_gap_eV": 0.06, "onset_of_direct_absorption_at_10_per_μm_eV": 6.8, "direct_absorption_at_589_nm_per_μm": 0, "efficiency_of_an_ideal_solar_cell_0.5_μm_thick_by_direct_absorption_percent": 0.0}, "ground_state": {"method": "r²SCAN", "program": "dft", "energy_above_hull_meV_per_atom": 7, "magnetic_order": "none"}, "notes_on_the_results": {"notes": ["Every transition is moved up by 1.13 eV, which makes the least direct gap 5.95 eV, as in HSE06. That is also its band gap.", "The transition across r²SCAN's least direct gap, at Γ, is allowed: its Kane energy 2|p|²/m is 1.80 eV, as a mean over polarisations.", "Some polarisation reaches 1 per μm at 5.95 eV, and at 6.50 eV all of them do, a spread of 0.55 eV. The first polarisation lies at 39° from c and the last along b, 90° apart.", "Up to 13 eV, the mean ε₂, smoothed, has peaks of 3.7 at 7.8 eV, 4.4 at 9.0 eV and 4.1 at 10.8 eV.", "The onsets share the error of HSE06's gap. In our tests on crystals other than halides to which it gave 4 to 6 eV, HSE06 missed 14 measured band gaps by 0.4 eV on average, nearly always too narrow, and 28 edges of absorption by as much, either way."]}, "run_times": {"this_property": ["HSE06 single point with band energies (11 atoms, 36 k-points, bands at 4 k-points): 14 s on 16 vCPUs (AMD EPYC).", "r²SCAN single point with independent-particle optics, 2 runs (11 atoms, 120 k-points): 18 s (1 k-point for the optics, 31 empty bands) and 3.1 min (43 empty bands) on 4 vCPUs (AMD EPYC).", "Together these used 17 vCPU-minutes."]}}